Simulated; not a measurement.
{"formula": "Ca2GeO4", "space_group": "I4/mmm", "property": "point defect", "of": {"defect": "Ca vacancy"}, "method": {"name": "HSE06 supercell at one k-point, with the atoms held where r²SCAN left them after a search in PBEsol, and corrected for its size", "program": "VASP 6.6.1, with our DFT code for the band gap and the permittivities, and pydefect 0.10.1 for the correction", "known_error": "This sort of defect wasn't checked systematically, but donors' levels deeper than 0.1 eV were 0.3 eV from measured ones on average, and anion vacancies' 0.5 eV; it binds localised holes less deeply than our study in r²SCAN, by up to 2 eV in the widest gaps."}, "notes": ["Charges from +2 to −2 were calculated, in a supercell of 63 atoms whose images lie 9.8 Å apart. There, at one mean-value k-point, away from Γ, VASP relaxed 30 defect structures with PBEsol, and then, with r²SCAN, the best at each charge that the defect held. A relaxation stops, often at its first step in the second functional, once it is predicted to gain under 4 meV more in the first or 8 meV in the second, and that gain is counted. One that runs out of steps may have up to 50 meV left. The size correction (after Kumagai and Oba) uses a static permittivity of 12 to 25 by axis.", "Each charge's spin was chosen at a k-point that splits degenerate levels, and in PBEsol unless another came close there, so a higher one may be the true one. Only the nearest neighbours are listed, so longer bonds may be left out.", "The remaining notes are on the crystal's structure and ground state.", "A real form can lie above another if it is made at high pressure or temperature. DFT can also misrank two forms, as r²SCAN puts rutile above anatase, and hcp Co above bcc.", "The gap in r²SCAN is typically 20 to 30% too narrow, by our tests."], "caution": "Some of these results are doubtful; see the notes after them.", "values": {"host_band_gap_eV": 5.08, "stable_charges": null, "transition_levels": [{"charges": "+2/+1", "above_valence_band_eV": 0.28, "below_conduction_band_eV": 4.81}, {"charges": "+1/-2", "above_valence_band_eV": null, "below_conduction_band_eV": null}]}, "structure": {"cell": {"a": 3.73, "c": 11.706}, "sites": [["Ca", "4e", 0, 0, 0.3543], ["Ge", "2a", 0, 0, 0], ["O", "4c", 0, 0.5, 0], ["O", "4e", 0, 0, 0.1614]], "relaxed_in": "r²SCAN", "starting_structure": "a calculated one from the Materials Project"}, "ground_state": {"method": "r²SCAN", "program": "our DFT code", "energy_above_hull_meV_per_atom": 99, "magnetic_order": "none"}, "notes_on_the_results": {"notes": ["VASP then ran HSE06 on five of the defect's structures and on the perfect cell, with the atoms held. Those are the states that were stable in r²SCAN or might become so, and the hybrid hasn't tested any other charge. The valence-band top is the perfect cell's highest level, moved by r²SCAN's step from its k-point to the true top, and the gap of 5.1 eV is HSE06's by our DFT code.", "The study in r²SCAN has these doubts. The closed shell at a charge of 0 came out unstable beside a stable open one, from whose structure it wasn't started. So a lower form or spin of it may have been missed, and its energy and levels aren't settled. By this method a hole also traps itself in the perfect crystal, by 0.52 eV, so no more than the rest of its depth binds it to the defect. The hybrid ran only on its structures, so a level beside a charge of 0 isn't settled here either.", "As the Fermi level rises through the gap, the defect's charge seems to go from +2 to +1, then −2. (+2/+1) lies 0.28 eV above the valence-band top and 4.81 eV below the conduction-band bottom. (+1/−2) isn't settled, and came out 1.18 eV above the valence-band top and 3.90 eV below the conduction-band bottom. It takes more than one electron at once (negative U), and there the charge 0 lies 0.08 eV higher and −1 lies 0.20 eV higher.", "Counting from the valence-band top, the study from r²SCAN's energies, in the same gap, has (+2/+1) at 0.34 eV; (+1/−1) unsettled at 0.94 eV; (−1/−2) at 1.38 eV. That study's energy at a charge of −1 isn't plain r²SCAN's, whose self-interaction tends to spread a carrier. The trapped hole's energy is taken from its orbital, as calculated in the same structure without that carrier. Not all of that study's levels are settled.", "At a charge of −2, its 9 nearest O (at first 2.26 to 2.64 Å away) move by up to 0.3 Å outwards. At a charge of +1, with one unpaired electron and 93% of the atoms' spin on two O, one O atom nearby moves 1.9 Å, and then has 1 O at 1.36 Å. At a charge of +2, with two unpaired electrons and 92% of the atoms' spin on two O, one O atom nearby moves 1.6 Å towards the site, and then has 1 O at 1.24 Å, while one other O atom moves 0.9 Å towards the site.", "At a charge of +2, HSE06 leaves a force of 2.4 eV/Å, net of any in the perfect cell, on an atom, so that state might gain up to some tenths of an eV by relaxing. With self-interaction taken out, the study in r²SCAN traps a hole 1.38 eV from the valence-band top, at a charge of −1. Methods can differ by half an eV or more on such a carrier, even on one structure.", "At a charge of +2 and 0 at least one starting structure didn't settle, or rearranged the whole cell, and is left out. At a charge of 0 or above, the vacancy's holes can bond the anions around it in many ways. So further starting structures brought those anions together, or moved one towards the empty site. The most promising new structures, if any, were also relaxed in r²SCAN, and count where it finds them clearly lower. A still lower one isn't ruled out. That near the valence-band top, and at so high a charge, (+2/+1) may not lie in the gap at all, given the error of the correction for the cell's size.", "In the study in r²SCAN, the last hole at a charge of +2 is bound hardly more deeply, if at all, than one that traps itself in the perfect crystal, which gains 0.52 eV with its self-interaction avoided. So it may belong or pass to the host, and that charge may not be stable. HSE06 often makes so wide a gap too narrow, by a few tenths of an eV or, in the widest, by over 2 eV, so levels may lie further from one edge or both than is given, and one just inside the true gap may be missed.", "The remaining notes are on the crystal's structure and ground state.", "The crystal lies 99 meV per atom above another structure of this formula, a measured one (COD 2104154) in space group Pnma."]}, "run_times": {"this_property": ["Our DFT code, r²SCAN single point (7 atoms, 100 k-points): 5 s on 4 vCPUs (AMD EPYC).", "Our DFT code, HSE06 single point with band energies (7 atoms, 75 k-points, bands at 3 k-points): 16 s on 16 vCPUs (AMD EPYC).", "Our DFT code, r²SCAN single point with band energies (7 atoms, 243 k-points, bands at 4 k-points): 4 s on 4 vCPUs (AMD EPYC).", "Our DFT code, r²SCAN DFPT Γ-point phonons, permittivity and Born charges with their ground state (7 atoms, 100 k-points, further k-points of its own for the field's response): 20 s on 4 vCPUs (AMD EPYC).", "pydefect, finite-size charge corrections, 36 runs: 2 to 4 s each on 4 vCPUs (AMD EPYC), summing to 96 s.", "Its runs, timed or not, include those on the perfect crystal, and the semilocal search for the defect's structures."]}}